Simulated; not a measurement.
{"material": "amorphous Hf₆₇Al₂₅Zr₈ oxynitride with 48% N", "family": "amorphous high-κ oxides", "design": {"base": "Hf", "second": "Zr", "second_percent": 8, "third": "Al", "third_percent": 25, "fourth": null, "fourth_percent": 0, "nitrogen": 48}, "nominal_atomic_percent": {"Al": 9.95, "Hf": 26.67, "N": 28.89, "O": 31.3, "Zr": 3.18}, "method": "One cell of this glass, which learned potentials quenched from the melt and DFT then relaxed. One cell's values scatter about the glass's. Springs kept the hot anions from pairing. So fast a quench leaves more disorder than a real glass has, and the composition may really crystallise or unmix. VASP then calculated the cells in r²SCAN+rVV10 at one k-point, without spin. A cell counts as relaxed if no force is over 0.15 eV/Å. A learned potential proposes how the ions follow a strain or a field, and directions in which it slides are pinned. That can leave one cell's modulus a fifth too high. The moduli are Voigt's averages, an upper bound. Neighbours are counted within 1.32 times the cation's usual distance to its three nearest anions, and their means are over the cations. The mean bond length averages each kind of bond's median. The formation energy is from the elements' crystals and molecules, whose runs had their own cutoff and k-meshes, with no correction. The electrons' responses are plain r²SCAN's. The spectrum is of independent electrons on a finer mesh, with the empty bands raised by HSE06's shift. Tauc's line is fitted where α is 30,000 to 200,000 per cm, and no gap is given where it ends well below the cells' lowest transitions. The index is at 633 nm, from ε∞ in a finite field, with that spectrum's dispersion.", "check_against_measurements": {"summary": "Against measurements on dense films and bulk glasses of oxides and oxynitrides, this method's mean error, and its root-mean-square error in a change, were: density 1% low and 5% (45 cases); Young's modulus 18% low and 21% (29 cases); index 1% high and 3% (34 cases); dielectric constant κ 3% low and 37% (76 cases); Tauc gap 13% low and 23% (31 cases, and 1 with no value). Over amorphous materials of all sorts, they were 1% high and 2% for 50 bond lengths, and 1% high and 13% for 53 coordination numbers. No formation energy or thermal conductivity was compared.", "properties": {"density": {"bar": "met", "least_change_taken_as_resolved": "12%"}, "Young's modulus": {"bar": "missed, with an error in a change of 21% (23% among films), against a bar of 11% and 64% for predicting no change", "least_change_taken_as_resolved": "26%"}, "refractive index": {"bar": "missed, with an error in a change of 4.1% among films, against a bar of 3.5% and 19% for predicting no change", "least_change_taken_as_resolved": "7%"}, "dielectric constant κ": {"bar": "missed, with an error in a change of 37% (45% among films), against a bar of 15% and 90% for predicting no change", "least_change_taken_as_resolved": "57%"}, "Tauc gap": {"bar": "missed, with an error in a change of 23%, against a bar of 9% and 39% for predicting no change", "least_change_taken_as_resolved": "26%"}, "mean bond length": {"bar": "missed, with an error in a change of 2.7% among films, against a bar of 2% and 22% for predicting no change", "least_change_taken_as_resolved": "4%"}, "mean coordination number": {"bar": "missed, with an error in a change of 13% (15% among films), against a bar of 10% and 69% for predicting no change", "least_change_taken_as_resolved": "17%"}}}, "atoms_in_the_cell": {"Al": 10, "Hf": 26, "N": 28, "O": 31, "Zr": 3}, "density_g_per_cm3": 8.177, "youngs_modulus_gpa": 150.767, "mean_coordination": 5.308, "mean_bond_length_angstrom": 2.082, "formation_energy_ev_per_atom": -2.587, "bulk_modulus_gpa": 147.658, "shear_modulus_gpa": 56.687, "failures": [], "structure_from_the_learned_potential": {"cubic_cell_side_angstrom": 10.728, "positions_angstrom": {"Al": [[3.197, 8.528, 3.135], [4.4, 2.083, 6.1], [9.909, 7.961, 10.374], [10.644, 7.832, 4.144], [9.595, 2.507, 2.814], [1.812, 3.686, 6.15], [7.28, 3.989, 1.36], [9.862, 5.586, 1.953], [0.865, 1.183, 4.525], [0.548, 7.265, 7.459]], "Hf": [[8.473, 6.234, 5.253], [4.05, 3.564, 0.989], [6.676, 7.206, 9.005], [8.93, 5.069, 9.532], [0.53, 1.084, 7.527], [1.763, 4.194, 3.2], [4.43, 9.129, 0.46], [1.424, 9.764, 9.495], [3.49, 1.731, 8.968], [5.525, 6.42, 2.598], [3.411, 6.681, 8.229], [8.959, 2.776, 6.37], [6.831, 0.142, 7.408], [6.056, 8.158, 5.814], [8.696, 10.64, 4.608], [0.108, 10.159, 1.776], [2.759, 6.579, 5.31], [1.236, 4.394, 8.792], [8.827, 8.507, 7.516], [6.04, 1.058, 0.387], [6.506, 1.945, 3.733], [0.837, 2.543, 0.558], [7.811, 9.208, 1.86], [3.468, 1.03, 3.105], [2.058, 6.935, 0.986], [6.41, 3.317, 8.718]], "N": [[10.117, 1.347, 1.447], [0.331, 3.072, 7.099], [9.806, 9.355, 3.428], [2.503, 3.18, 10.019], [7.886, 4.37, 5.602], [9.378, 9.386, 0.601], [7.701, 9.459, 5.97], [6.272, 9.825, 0.655], [10.724, 3.957, 2.334], [5.639, 4.709, 1.575], [6.609, 6.699, 4.446], [8.563, 7.142, 9.514], [7.344, 6.991, 7.047], [0.613, 0.917, 9.664], [1.794, 9.011, 0.591], [2.29, 7.94, 7.089], [4.092, 0.653, 4.992], [10.125, 7.522, 5.998], [5.112, 1.93, 2.095], [8.4, 3.362, 8.329], [9.255, 0.795, 7.573], [1.69, 7.539, 3.599], [10.702, 8.599, 8.707], [7.351, 0.181, 3.146], [2.447, 5.163, 7.22], [10.387, 3.615, 10.074], [9.857, 1.752, 4.522], [3.974, 7.515, 1.769]], "O": [[7.885, 3.139, 2.841], [4.705, 6.696, 6.619], [5.298, 4.22, 7.407], [1.38, 5.058, 4.952], [5.1, 9.662, 6.981], [3.971, 8.434, 4.771], [3.828, 9.994, 2.351], [1.533, 0.298, 3.164], [10.703, 6.72, 0.829], [5.182, 3.132, 4.904], [7.31, 1.47, 5.7], [2.487, 2.572, 2.013], [4.096, 0.315, 10.354], [4.675, 7.776, 9.566], [4.126, 5.563, 4.235], [7.218, 9.254, 8.592], [10.55, 5.808, 8.345], [5.249, 1.611, 7.623], [7.048, 7.413, 1.845], [2.21, 6.176, 9.835], [5.02, 2.7, 10.098], [2.695, 5.062, 1.645], [2.625, 10.714, 8.089], [1.242, 0.103, 5.872], [8.545, 5.107, 0.902], [7.076, 1.108, 9.231], [2.932, 2.463, 7.039], [7.516, 2.627, 0.254], [9.616, 6.434, 3.496], [6.754, 5.17, 9.499], [1.983, 2.615, 4.574]], "Zr": [[3.231, 9.892, 6.211], [9.104, 1.762, 9.64], [5.76, 4.984, 5.642]]}}, "structure_relaxed_by_dft": {"cubic_cell_side_angstrom": 10.724, "positions_angstrom": {"Al": [[3.188, 8.524, 3.127], [4.388, 2.083, 6.106], [9.902, 7.958, 10.369], [10.629, 7.829, 4.136], [9.587, 2.509, 2.807], [1.799, 3.691, 6.144], [7.289, 3.993, 1.353], [9.854, 5.582, 1.939], [0.87, 1.179, 4.524], [0.548, 7.278, 7.457]], "Hf": [[8.465, 6.234, 5.238], [4.046, 3.552, 0.997], [6.674, 7.211, 8.997], [8.944, 5.068, 9.511], [0.566, 1.1, 7.535], [1.766, 4.197, 3.205], [4.447, 9.12, 0.468], [1.428, 9.755, 9.486], [3.524, 1.726, 8.96], [5.483, 6.395, 2.606], [3.434, 6.674, 8.202], [8.954, 2.777, 6.372], [6.819, 0.14, 7.414], [6.055, 8.176, 5.784], [8.687, 10.637, 4.609], [0.113, 10.159, 1.772], [2.743, 6.581, 5.307], [1.262, 4.414, 8.796], [8.832, 8.496, 7.528], [6.041, 1.061, 0.395], [6.493, 1.955, 3.746], [0.845, 2.547, 0.552], [7.804, 9.199, 1.874], [3.464, 1.026, 3.113], [2.056, 6.921, 0.961], [6.417, 3.329, 8.749]], "N": [[10.105, 1.352, 1.432], [0.317, 3.074, 7.085], [9.787, 9.357, 3.415], [2.511, 3.163, 10.016], [7.869, 4.368, 5.599], [9.368, 9.378, 0.607], [7.697, 9.47, 5.986], [6.283, 9.819, 0.65], [0.004, 3.961, 2.323], [5.634, 4.691, 1.58], [6.601, 6.687, 4.444], [8.564, 7.151, 9.494], [7.332, 7.0, 7.021], [0.597, 0.899, 9.68], [1.784, 9.011, 0.598], [2.293, 7.946, 7.078], [4.104, 0.651, 4.992], [10.12, 7.529, 5.992], [5.103, 1.945, 2.108], [8.405, 3.33, 8.342], [9.275, 0.796, 7.578], [1.678, 7.542, 3.595], [10.702, 8.59, 8.716], [7.318, 0.176, 3.164], [2.467, 5.158, 7.198], [10.406, 3.625, 10.051], [9.858, 1.751, 4.511], [3.95, 7.504, 1.763]], "O": [[7.877, 3.121, 2.823], [4.707, 6.714, 6.593], [5.284, 4.252, 7.447], [1.363, 5.054, 4.953], [5.1, 9.666, 6.975], [3.96, 8.434, 4.761], [3.832, 9.985, 2.352], [1.526, 0.286, 3.161], [10.701, 6.706, 0.809], [5.177, 3.137, 4.935], [7.317, 1.468, 5.705], [2.486, 2.576, 2.025], [4.121, 0.301, 10.347], [4.674, 7.753, 9.571], [4.106, 5.553, 4.226], [7.209, 9.24, 8.582], [10.564, 5.818, 8.339], [5.259, 1.637, 7.622], [7.001, 7.41, 1.854], [2.234, 6.156, 9.805], [5.016, 2.691, 10.107], [2.689, 5.062, 1.637], [2.629, 10.714, 8.092], [1.25, 0.103, 5.875], [8.548, 5.104, 0.884], [7.071, 1.08, 9.249], [2.914, 2.458, 7.045], [7.503, 2.647, 0.231], [9.599, 6.434, 3.478], [6.772, 5.183, 9.496], [1.983, 2.616, 4.575]], "Zr": [[3.224, 9.885, 6.215], [9.098, 1.728, 9.647], [5.747, 4.986, 5.668]]}}, "run_times": ["melt and quench on the learned potential PET-MAD-S 1.6 (with VASP's single points, to correct its pressure), 6 runs (98 to 103 atoms): 5,243 to 11,528 s each on 4 vCPUs (AMD EPYC).", "r²SCAN+rVV10 relaxation in VASP, 6 runs (98 to 103 atoms): 365 to 962 s each on 16 vCPUs (AMD EPYC, Intel Xeon).", "r²SCAN response to a field in VASP, 4 runs (98 to 103 atoms): 1,113 to 2,957 s each on 16 vCPUs (AMD EPYC).", "r²SCAN+rVV10 force constants in VASP, 4 runs (98 to 103 atoms): 361 to 891 s each on 16 vCPUs (AMD EPYC, Intel Xeon).", "r²SCAN+rVV10 elastic constants in VASP, 6 runs (98 to 103 atoms): 887 to 3,402 s each on 16 vCPUs (AMD EPYC, Intel Xeon).", "HSE06 levels in VASP, 4 runs (98 to 103 atoms): 156 to 285 s each on 16 vCPUs (AMD EPYC).", "r²SCAN optical spectrum in VASP, 4 runs (98 to 103 atoms): 401 to 883 s each on 16 vCPUs (AMD EPYC, Intel Xeon)."]}